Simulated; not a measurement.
{"formula": "KAgTe", "space_group": "P6_3/mmc", "property": "lattice thermal conductivity", "of": {"temperature_K": 300}, "method": {"name": "the phonons' Boltzmann equation with three-phonon, four-phonon and isotope scattering, and wave-like tunnelling between branches, on forces from r²SCAN+rVV10", "program": "The DFT code, phono3py 4.13 and FourPhonon 1.3, with our own scripts for the force constants", "known_error": "In our test of r²SCAN near 300 K on 7 crystals with such strongly damped phonons, it was typically a factor of 1.4 from the measured value, and mostly too low."}, "notes": ["The crystal is taken as perfectly ordered, and any mixing of its elements on one kind of site, as in a solid solution, would usually lower the conductivity, and greatly if their masses differ widely.", "The conductivity is a mean over directions, for the perfect lattice as it is at 0 K, whether or not that survives to this temperature.", "The force constants were fitted to the forces in 92 randomly displaced supercells, with Born charges found by perturbation theory with r²SCAN.", "The strongest bonds set the cubic forces' share, which says little of a loosely held atom.", "The carriers' medians are weighted by the heat that each mode carries, and that of the free path needn't be the product of the other two. These medians follow whichever modes still carry the heat, so more scattering can raise them.", "The carriers' speed along a direction is only its part that way, and the figures that name no direction are of the mean.", "Branches are counted from the lowest at each wavevector.", "The phonons' mesh has 2,025 wavevectors, and a listed mode's share of the heat is that of all its equivalent wavevectors together. The modes nearest Γ also stand for the longer waves that the mesh misses, so their shares, and those of the lowest frequencies, depend on the mesh. The four-phonon rates are sampled at random, so the lifetime and share of a mode that is scattered mostly that way can be far off.", "Tunnelling between branches is in the conductivity, and is left out of the shares of the heat and of the medians.", "Wavevectors q are in the reciprocal axes of the conventional cell.", "The values leave out spin–orbit coupling.", "The remaining notes are on the crystal's structure and ground state.", "r²SCAN+rVV10 puts Cu's and Ag's filled d levels too high, so such a compound's gap is typically 0.6 to 1.1 eV too narrow, and can close.", "With spin–orbit coupling a gap in r²SCAN+rVV10 is usually too narrow, so it needn't be nearer the real one than the gap without."], "caution": "Some of these results are doubtful; see the notes after them.", "structure": {"cell": {"a": 4.777, "c": 9.314}, "sites": [["K", "2a", 0, 0, 0], ["Ag", "2c", "1/3", "2/3", 0.25], ["Te", "2d", "1/3", "2/3", 0.75]], "relaxed_in": "r²SCAN+rVV10", "starting_structure": "a calculated one, made by putting other elements into a structure from the Materials Project or the Crystallography Open Database and relaxing it with the learned potential PET-OMat"}, "values": {"conductivity_W_per_m_K": 1.4, "conductivity_by_axis_W_per_m_K": {"a": 1.7, "b": 1.7, "c": 0.73}, "isotopically_pure_conductivity_W_per_m_K": 1.4, "conductivity_in_100_nm_grains_W_per_m_K": 1.0, "conductivity_by_axis_within_one_100_nm_grain_W_per_m_K": {"a": 1.2, "b": 1.2, "c": 0.51}, "frequency_below_which_heat_is_carried_in_100_nm_grains_cm-1": {"50%": 37, "90%": 83}, "percent_of_heat_by_the_lowest_three_branches_in_100_nm_grains": 59, "lattice_thermal_diffusivity_mm2_per_s": 1.1, "isochoric_heat_capacity_MJ_per_m3_K": 1.32, "heat_carriers": {"median_free_path_nm": 25, "median_speed_km_per_s": 1.8, "median_lifetime_ps": 12, "percent_of_heat_capacity_that_carries_half_the_heat": 0.86}, "heat_carriers_along_the_best_direction": {"median_speed_km_per_s": 1.6, "median_lifetime_ps": 12, "percent_of_heat_capacity_that_carries_half_the_heat": 0.51}, "heat_carriers_along_the_worst_direction": {"median_speed_km_per_s": 0.99, "median_lifetime_ps": 13, "percent_of_heat_capacity_that_carries_half_the_heat": 0.49}, "frequency_below_which_heat_is_carried_cm-1": {"50%": 33, "90%": 76}, "percent_of_heat_by_frequency_cm-1": {"0 to 10": 4, "10 to 20": 12, "20 to 30": 28, "30 to 40": 22, "40 to 50": 12, "50 to 60": 5, "60 to 70": 4, "70 to 80": 5, "80 to 90": 3, "over 90": 5}, "percent_of_heat_by_branch": {"1": 14, "2": 22, "3": 33, "4": 4, "5": 5, "6": 6, "7 to 18": 17}, "modes_that_carry_the_most_heat": [{"branch": 3, "at": "q = (1/15, 0, 0)", "equivalent_wavevectors": 6, "frequency_cm-1": 21, "speed_km_per_s": 3.9, "lifetime_ps": 68, "percent_of_heat": 10.3}, {"branch": 3, "at": "q = (1/15, 0, 1/9)", "equivalent_wavevectors": 12, "frequency_cm-1": 23, "speed_km_per_s": 3.7, "lifetime_ps": 20, "percent_of_heat": 4.2}, {"branch": 2, "at": "q = (1/15, 0, 0)", "equivalent_wavevectors": 6, "frequency_cm-1": 11, "speed_km_per_s": 2.0, "lifetime_ps": 72, "percent_of_heat": 2.9}, {"branch": 3, "at": "q = (1/15, 1/15, 1/9)", "equivalent_wavevectors": 12, "frequency_cm-1": 37, "speed_km_per_s": 3.5, "lifetime_ps": 18, "percent_of_heat": 2.7}, {"branch": 3, "at": "q = (0, 0, 1/9)", "equivalent_wavevectors": 2, "frequency_cm-1": 9, "speed_km_per_s": 2.2, "lifetime_ps": 220, "percent_of_heat": 2.6}, {"branch": 3, "at": "q = (1/15, 1/15, 0)", "equivalent_wavevectors": 6, "frequency_cm-1": 36, "speed_km_per_s": 3.6, "lifetime_ps": 24, "percent_of_heat": 2.2}, {"branch": 2, "at": "q = (1/15, 0, 1/9)", "equivalent_wavevectors": 12, "frequency_cm-1": 13, "speed_km_per_s": 1.9, "lifetime_ps": 34, "percent_of_heat": 2.0}, {"branch": 1, "at": "q = (1/15, 0, 2/9)", "equivalent_wavevectors": 12, "frequency_cm-1": 15, "speed_km_per_s": 1.5, "lifetime_ps": 66, "percent_of_heat": 1.9}], "heat_capacity_weighted_anharmonic_linewidth_percent_of_frequency": 5.3, "cubic_forces_at_classical_thermal_displacements_percent_of_harmonic": 28, "four_phonon_percent_of_heat_carrying_phonons_scattering": 18, "tunnelling_percent_of_conductivity": 5}, "ground_state": {"method": "r²SCAN+rVV10", "program": "dft", "energy_above_hull_meV_per_atom": 0, "magnetic_order": "none"}, "notes_on_the_results": {"notes": ["The conductivity would be 25% higher without four-phonon scattering, and 1% lower in the relaxation-time approximation.", "Our own correction for the longest sound waves, which phono3py's mesh samples poorly, gives 11% of the conductivity.", "The grains' walls are taken to scatter every phonon. The conductivity in grains includes 0.07 W/(m K) of tunnelling, which was calculated again with the walls' scattering added to the modes' widths. The values by axis within one grain include tunnelling.", "Tunnelling isn't calculated again for the mean values without four-phonon scattering and with one isotope of each element, but is held at 0.07 W/(m K).", "By the fitted force constants, the lowest optical mode at Γ is 41 cm⁻¹, moving the atoms mostly perpendicular to c, with 50% of its kinetic energy on Ag and 50% on Te; and the lowest mode of the waves that double the cell, at M, is 27 cm⁻¹, moving the atoms mostly along c, with 53% of its kinetic energy on Te, 34% on Ag and 13% on K. Under 40 cm⁻¹ the fit can be off by tens of cm⁻¹, and can hide a weak instability. A mode can be low because its atoms are heavy, so these shares needn't show which atom is held most loosely.", "At 300 K its phonons are strongly damped. Heat then also shifts their frequencies, which is left out, and can change the value by a third or more.", "A separate calculation of its harmonic spectrum, by frozen waves, found no imaginary mode at its own wavevectors."]}, "run_times": {"this_property": ["Drawing of randomly displaced supercells: 3 s on 4 vCPUs (AMD EPYC).", "r²SCAN+rVV10 single point, 52 runs: from 7 s (30 atoms, 8 k-points) to 38 s (30 atoms, 30 k-points) on 16 vCPUs, summing to 13 min.", "r²SCAN+rVV10 single point, 44 runs: from 18 s (18 atoms, 2×2×2 k-mesh) to 54 s (24 atoms, 2×2×2 k-mesh) on 4 vCPUs (Intel Xeon), summing to 23 min.", "r²SCAN DFPT permittivity and Born charges with their ground state (6 atoms, 196 k-points, further k-points of its own for the field's response): 32 s on 16 vCPUs (Intel Xeon).", "phono3py and FourPhonon, phonon Boltzmann transport with three-phonon scattering and randomly sampled four-phonon processes, after a fit of force constants to given forces (6 atoms, 2,025 three-phonon q-points): 2.8 min on 16 vCPUs (AMD EPYC).", "Together these used 5.9 vCPU-hours."]}}